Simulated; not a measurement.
{"formula": "Fe6GaSi", "space_group": "P4/mmm", "property": "surface energy and work function", "of": {"face": "(0 0 1)", "terminations": ["FeGa, with 2 Fe at 1.38 Å beneath it as cut", "2 Fe, with FeSi at 1.28 Å beneath it as cut"]}, "method": {"name": "r²SCAN on a slab", "program": "dft", "known_error": "In our r²SCAN tests on four faces of Fe and Ni, work functions were 0.25 to 1.0 eV too low, and Fe's mean surface energy matched measurement; other magnets' are untested."}, "notes": ["The slab was started in the crystal's magnetic order, and no other was tried at the face.", "The surface stress is rough: in our test on one face of a metal, it went from 0.8 to 1.9 N/m with the mesh and the thickness.", "The moments are sizes, for each element's outermost atoms, however deep those lie. Each is within a sphere whose radius is about 0.4 of its atom's shortest bond, so a change in that bond at the face changes the value by that alone.", "The cut breaks 34.1 Fe–Fe (2.51 to 2.77 Å), 28.4 Fe–Ga (2.51 to 2.67 Å) and 5.7 Fe–Si (2.67 Å) bonds per nm², for the two new faces together.", "The slab's two sides differ, so its energy and stress are their means, and any pair of numbers is in the order of the terminations.", "The slab is bare and stoichiometric. A learned potential (PET-OMat) chose its cut and starting positions, from which r²SCAN relaxed it, with its middle held. A reconstruction may have been missed, and no other thickness was tried.", "The remaining notes are on the crystal's structure and ground state.", "r²SCAN puts the magnetic metals Cr, Fe and Co too low in energy beside many of their compounds, so one that has been made can seem unstable, most of all where that element is among its competing phases.", "r²SCAN can give a metal moments that are too large, or that the real one lacks, and can choose the wrong order."], "caution": "The crystal's structure or ground state is in some doubt; see the notes after the results.", "structure": {"cell": {"a": 4.197, "c": 5.332}, "sites": [["Fe", "1a", 0, 0, 0], ["Fe", "1d", 0.5, 0.5, 0.5], ["Fe", "4i", 0, 0.5, 0.2402], ["Ga", "1b", 0, 0, 0.5], ["Si", "1c", 0.5, 0.5, 0]], "relaxed_in": "r²SCAN", "starting_structure": "a calculated one from the Open Quantum Materials Database", "slab": {"atoms": 16, "thickness_A": 10.7, "surface_cell": {"a": 4.2, "b": 4.2, "gamma": 90.0}}}, "values": {"mean_surface_energy_J_per_m2": 2.19, "work_function_eV": [3.81, 3.88], "mean_tensile_surface_stress_averaged_over_directions_N_per_m": 3.7, "outer_atoms_move_out_from_slab_middle_A": [{"Fe": -0.08, "Ga": -0.01}, {"Fe": 0.03}], "moment_within_spheres_of_topmost_atoms_μB": [{"Fe": 3.02}, {"Fe": 3.08}], "their_moment_within_spheres_in_the_crystal_μB": [{"Fe": 2.72}, {"Fe": 2.48}]}, "ground_state": {"method": "r²SCAN", "program": "dft", "energy_above_hull_meV_per_atom": 35, "magnetic_order": "ferromagnetic"}, "notes_on_the_results": {"notes": ["The remaining notes are on the crystal's structure and ground state.", "Another structure of this formula, one built by analogy with a form of Ni₆GaSi, in space group P4/mmm too but with its atoms arranged differently, lies 33 meV per atom below the crystal."]}, "run_times": {"this_property": ["The learned potential PET-OMat, first guess at the structure, which DFT may not use (8 atoms): 9 s on 4 vCPUs (AMD EPYC).", "The learned potential PET-OMat, screening and relaxations of candidate slabs, 4 runs (at most 96 atoms): from 28 s (1 face) to 2.9 min (13 faces) on 16 vCPUs (AMD EPYC), summing to 5.2 min.", "r²SCAN relaxation in a fixed cell, 5 runs (spin-polarised, cell with vacuum): from 32 s (16 atoms, 81 k-points, 4 steps) to 5.9 min (64 atoms, 30 k-points, 7 steps) on 16 vCPUs (AMD EPYC), summing to 13 min.", "r²SCAN single point, 9 runs (spin-polarised): from 16 s (8 atoms, 13×13×13 k-mesh) to 4.4 min (64 atoms, 56 k-points, cell with vacuum) on 16 vCPUs (AMD EPYC), summing to 13 min.", "Together these used 8.3 vCPU-hours.", "These runs were for 5 cuts of its faces together."]}}